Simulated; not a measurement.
{"formula": "FeC2O4·2H2O", "space_group": "C2/c", "property": "orbital make-up of the electronic states", "method": {"name": "r²SCAN+U+rVV10 (U = 2.5 eV on Fe), with Löwdin's projections of the states", "program": "our DFT code", "known_error": "In our tests on eleven compounds of Cr to Ni, VASP's U, which acts on other orbitals than our DFT code's, gave the d states 1 to 9 points more of the valence edge, in one made the lowest empty state another band's, and moved the d states' centre up by up to 0.4 eV and the anion's p down by up to 0.6 in the five where those were compared, while another choice of orbitals often changes a share by 10 to 60% of itself."}, "notes": ["Our DFT code projects the states on free atoms' orbitals, made orthogonal by Löwdin's method, and our own script averages over energy, so counts and shares are approximate.", "A shell's centre is the mean energy of the middle 80% of its filled states, over all its element's atoms, and its marks are the means around their 10% and 90% points. Its count includes its share of the bonds, so a formally empty shell has one too.", "What a shell has below the lowest energy that is counted, as in the 2s bands of N, O and F, is left out, so its count can be short.", "Energies are from the valence-band top, and states are counted down to −12 eV. A shell may have gaps between its marks, so its centre is a mean and needn't be a level. Weight in a distant band can pull a mark far out, and the centre too.", "The U lowers the filled states of the shell that it acts on and raises the empty ones, so these figures depend on its size.", "The shares of the highest filled and the lowest empty state are means over any states that are degenerate with them. Those within 0.3 eV can differ, since a flatter band nearby can outweigh that state.", "The rest of the states lies in shells that aren't named, such as most elements' outer s, or in no orbital, as between the atoms. Most metals' empty p shells aren't projected on, so their neighbours' counts and shares take in part of that weight.", "The remaining notes are on the crystal's structure and ground state.", "In our tests on oxides, the gap in r²SCAN with a U missed measured ones by 0.5 eV on average, and was about as often too wide as too narrow.", "r²SCAN+U+rVV10 can choose the wrong magnetic order, or give one to a crystal that really has none."], "caution": "The crystal's structure or ground state is in some doubt; see the notes after the results.", "values": {"filled_shells": {"Fe 3d": {"electrons_per_atom": 6.2, "centre_eV": -3.09, "lower_mark_eV": -6.0, "upper_mark_eV": -0.2}, "H 1s": {"electrons_per_atom": 0.4, "centre_eV": -8.8, "lower_mark_eV": -9.8, "upper_mark_eV": -5.6}, "C 2p": {"electrons_per_atom": 1.5, "centre_eV": -7.0, "lower_mark_eV": -8.9, "upper_mark_eV": -3.8}, "O 2p": {"electrons_per_atom": 4.8, "centre_eV": -5.27, "lower_mark_eV": -9.1, "upper_mark_eV": -2.5}}, "shares_within_0.3_eV_of_the_valence_band_top_percent": {"Fe 3d": 92, "O 2p": 5, "C 2p": 1, "the rest": 2}, "shares_within_0.3_eV_of_the_conduction_band_bottom_percent": {"O 2p": 46, "C 2p": 45, "Fe 3d": 3, "the rest": 4}, "shares_of_the_highest_filled_state_percent": {"Fe 3d": 91, "O 2p": 6, "C 2p": 1, "the rest": 2}, "shares_of_the_lowest_empty_state_percent": {"O 2p": 46, "C 2p": 46, "H 1s": 2, "the rest": 7}}, "structure": {"cell": {"a": 11.07, "b": 5.585, "c": 9.292, "beta": 124.43}, "sites": [["Fe", "4e", 0, 0.0603, 0.25], ["H", "8f", 0.1696, 0.157, 0.1433], ["H", "8f", 0.2287, 0.3835, 0.6499], ["C", "8f", 0.0517, 0.4384, 0.8512], ["O", "8f", 0.0891, 0.3617, 0.4262], ["O", "8f", 0.0901, 0.2381, 0.9247], ["O", "8f", 0.1844, 0.0583, 0.2395]], "relaxed_in": "r²SCAN+U+rVV10 (U = 2.5 eV on Fe)", "starting_structure": "a measured one from the Crystallography Open Database"}, "ground_state": {"method": "r²SCAN+U+rVV10", "program": "our DFT code", "energy_above_hull_meV_per_atom": 40, "magnetic_order": "antiferromagnetic"}, "notes_on_the_results": {"notes": ["The remaining notes are on the crystal's structure and ground state.", "Its volume ends 9% smaller and its cell's a ends 8% shorter than in the measured structure from which it began. The calculation leaves out thermal and zero-point expansion.", "The electrons with a U may settle in several states, and this is the lowest that a search found in this cell."]}, "run_times": {"this_property": ["Our DFT code, r²SCAN+U+rVV10 single point with density of states (52 atoms, 48 k-points, 432-point k-mesh for the density of states, spin-polarised): 3.6 min on 16 vCPUs (AMD EPYC)."]}}